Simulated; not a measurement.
{"formula": "CaTi5O11", "space_group": "Pnma", "property": "band gap", "method": {"name": "HSE06, without phonons or spin–orbit coupling, but for the values that name the coupling", "program": "dft"}, "notes": ["HSE06's band edges were sought on its k-mesh, at points where the ground state's bands lie at or near their edges, and where its own levels pointed to a narrower gap. So a place that symmetry doesn't fix is usually taken from those bands, and is only rough.", "Coordinates of k are in the reciprocal axes of the conventional cell."], "values": {"band_gap_eV": 4.17, "gap_type": "indirect", "valence_top_at": "zone-boundary point k = (0, 0, 0.5)", "conduction_bottom_at": "near k = (0.22, 0, 0)", "least_direct_gap_eV": 4.5, "least_direct_gap_at": "near k = (0, 0, 0.45)", "band_gap_with_spin_orbit_eV": 4.17}, "structure": {"cell": {"a": 12.047, "b": 17.791, "c": 3.767}, "sites": [["Ca", "4c", 0.1191, 0.25, 0.0066], ["Ti", "4c", 0.4067, 0.25, 0.9729], ["Ti", "8d", 0.0668, 0.0775, 0.5004], ["Ti", "8d", 0.2283, 0.5752, 0.5007], ["O", "4c", 0.4235, 0.25, 0.5015], ["O", "8d", 0.0456, 0.1779, 0.5013], ["O", "8d", 0.0793, 0.5452, 0.5003], ["O", "8d", 0.1063, 0.0765, 0.0007], ["O", "8d", 0.2097, 0.675, 0.4993], ["O", "8d", 0.2403, 0.0544, 0.5006]], "relaxed_in": "r²SCAN", "starting_structure": "a calculated one from the Materials Cloud three-dimensional crystals database, as copied in the data set Massive Atomic Diversity"}, "ground_state": {"method": "r²SCAN", "program": "dft", "energy_above_hull_meV_per_atom": 1, "band_gap_eV": 3.02, "magnetic_order": "none"}, "notes_on_the_results": {"notes": ["Spin–orbit coupling doesn't change the gap in r²SCAN on this structure, and so is taken not to change HSE06's."], "on_the_method": {"known_error": "In our tests on 35 oxides of early transition metals to which it gave over 4 eV, HSE06's gap was always wider than the measured one, mostly an edge of absorption, by 1.0 eV on average."}}, "run_times": {"this_property": ["HSE06 single point with band energies (68 atoms, 10 k-points, bands at 5 k-points): 69 s on 32 vCPUs (AMD EPYC).", "r²SCAN+SOC single point with band energies (68 atoms, 12 k-points, with a search for the band edges over many further k-points): 2.6 min on 16 vCPUs (AMD EPYC).", "Together these used 79 vCPU-minutes.", "Of these, the runs added for a study of the band edges with spin–orbit coupling (methods run: r²SCAN+SOC) used 42 vCPU-minutes.", "A calculation may also rest on runs that weren't added for it."]}}